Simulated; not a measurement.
{"property": "how strain changes a point defect's energies", "host": "bcc W", "formula": "W", "defect": "Cr on a site of W", "symbol": "Cr_W", "method": "Plane-wave PAW DFT, in a supercell of 128 sites with 6×6×6 k-points, Methfessel–Paxton smearing of 0.2 eV and the defect's own symmetry, at 0 K and without vibrations, dispersion or spin–orbit coupling. It started on that site and was rattled and relaxed, and no other site was searched. PBEsol relaxed the atoms to 0.005 eV/Å without strain, and to 0.01 at each strain of the series. r²SCAN and RPBE each moved the atoms again, without strain. Each method has its own lattice and elastic constants, and its cutoff's middle is 390 eV in PBEsol, 570 eV in r²SCAN and 390 eV in RPBE. Each relaxed cell was searched for lower electronic states of that symmetry. A strained one starts from the unstrained structure and magnetic order, so another form may come lower under strain. Dipoles come from the stress less the perfect supercell's, averaged over the defect's own symmetry.", "known_error": "On about 4×4×4 k-points the main method (PBEsol, or RPBE in Fe, Co and Ni) missed 63 measured volumes of solutes and vacancies in elemental metals by just over 25% of their mean size on average, with every clear sign right, which narrowly fails a mark that was set beforehand. It was worst in iron and for both vacancies that were checked, whose contractions came out about twice the measured ones. No compound was checked. The series' departures from straight lines depend on the k-mesh, and are unsure.", "definitions": "Strain and stress are positive in tension. The conventional cell's a lies along x and its b in the plane of x and y, and tensors are listed as xx, yy, zz, yz, xz and xy. The elastic dipole is minus the formation energy's slope in the strain, with the atoms' chemical potentials fixed. The relaxation volume is that energy's slope in the pressure, where 1 Å³ is 6.24 meV/GPa. It's the crystal's change of volume at a fixed number of sites. An atom's listed neighbours are only its nearest, and may leave out bonds that are over about a tenth longer. Under biaxial strain the crystal is a film on the named plane with a free face, and under uniaxial stress a bar along the named direction with free sides, both by linear elasticity.", "notes": [], "host_crystal": {"space_group": "Im-3m", "a_b_c_Å": {"PBEsol": [3.154, 3.154, 3.154], "r²SCAN": [3.169, 3.169, 3.169], "RPBE": [3.197, 3.197, 3.197]}, "volume_per_atom_Å3": {"PBEsol": 15.69, "r²SCAN": 15.91, "RPBE": 16.34}, "bulk_modulus_GPa": {"PBEsol": 322, "r²SCAN": 319, "RPBE": 293}, "elastic_constants_in_PBEsol_GPa": {"C11": 549, "C12": 209, "C44": 149}}, "structure_in_PBEsol": {"point_group_within_0.04_Å": "m-3m", "in_words": "One Cr has 8 W at 2.70 Å, and lies on a site of W, which in the perfect crystal has 8 neighbours at a mean 2.73 Å.", "nearest_atoms_Å": ["Cr 0.00 0.00 0.00", "W 1.56 1.56 -1.56", "W -1.56 -1.56 1.56", "W -1.56 -1.56 -1.56", "W -1.56 1.56 -1.56", "W 1.56 1.56 1.56", "W 1.56 -1.56 -1.56", "W 1.56 -1.56 1.56", "W -1.56 1.56 1.56"]}, "Bader_charges_and_volumes_in_PBEsol": "Cr +0.33 e and 11.4 Å³", "elastic_dipole_eV": {"PBEsol": [-7.7, -7.7, -7.7, 0.0, 0.0, 0.0], "r²SCAN": [-7.6, -7.6, -7.6, 0.0, 0.0, 0.0], "RPBE": [-6.8, -6.8, -6.8, 0.0, 0.0, 0.0]}, "relaxation_volume_Å3": {"PBEsol": -3.8, "r²SCAN": -3.8, "RPBE": -3.7}, "slopes_of_the_formation_energy": {"meV_per_%_of_biaxial_strain": {"(1 1 0)": {"PBEsol": 90, "r²SCAN": 90, "RPBE": 81}}, "meV_per_%_of_strain_under_uniaxial_stress": {"[1 0 0]": {"PBEsol": 34, "r²SCAN": 35, "RPBE": 31}}}, "agreement_of_the_methods": "Each of the defect's volumes and slopes has 3 methods. Of the 3 that aren't close to zero, they agree on every sign, and their range is a median 10% of the largest size.", "series_in_PBEsol": {"hydrostatic_pressure": {"volume_change_%": [-1.5, 0.0, 1.5], "pressure_GPa": [5.0, 0.0, -4.67], "defect": {"change_in_formation_energy_meV": [-119, 0, 111], "mean_distance_from_Cr_to_its_8_nearest_W_Å": [2.689, 2.703, 2.718]}}, "biaxial_strain_on_(1 1 0)": {"strain_%": [-2.0, -1.0, 0.0, 1.0, 2.0], "stress_GPa": [-12.59, -5.97, 0.0, 5.35, 10.14], "volume_change_per_unit_strain": 1.17, "defect": {"change_in_formation_energy_meV": [-211, -98, 0, 82, 151], "mean_distance_from_Cr_to_its_8_nearest_W_Å": [2.681, 2.692, 2.703, 2.715, 2.726]}}, "uniaxial_stress_along_[1 0 0]": {"strain_%": [-1.0, 0.0, 1.0], "stress_GPa": [-4.45, 0.0, 4.21], "volume_change_per_unit_strain": 0.45, "defect": {"change_in_formation_energy_meV": [-37, 0, 32], "mean_distance_from_Cr_to_its_8_nearest_W_Å": [2.699, 2.703, 2.708]}}}, "run_times": ["PBEsol relaxation, in the DFT code (128 atoms): 72 s on 32 vCPUs (AMD EPYC).", "PBEsol relaxation and search for lower states of the perfect supercell, in the DFT code (128 atoms): 66 s on 32 vCPUs (AMD EPYC).", "PBEsol relaxation and search for lower states, in the DFT code (128 atoms): 202 s on 32 vCPUs (Intel Xeon).", "PBEsol relaxations and searches for lower states under strain of the perfect supercell, in the DFT code, 3 runs (128 atoms): 230 to 774 s each on 32 vCPUs (AMD EPYC).", "PBEsol relaxations and searches for lower states under strain, in the DFT code, 3 runs (128 atoms): 429 to 10,844 s each on 32 vCPUs (AMD EPYC, Intel Xeon).", "r²SCAN relaxation and search for lower states of the perfect supercell, in the DFT code (128 atoms): 233 s on 32 vCPUs (AMD EPYC).", "r²SCAN relaxation and search for lower states, in the DFT code (128 atoms): 625 s on 32 vCPUs (Intel Xeon).", "RPBE relaxation and search for lower states of the perfect supercell, in the DFT code (128 atoms): 68 s on 32 vCPUs (AMD EPYC).", "RPBE relaxation and search for lower states, in the DFT code (128 atoms): 344 s on 32 vCPUs (Intel Xeon)."]}